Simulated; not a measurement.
{"formula": "In3WO7", "space_group": "P1", "property": "band gap", "method": {"name": "HSE06, without phonons or spin–orbit coupling", "program": "dft", "known_error": "In our one test on a magnet of a 4d or 5d metal HSE06's gap was about 2 eV wider than the measured one, and in 44 magnetic insulators of 3d metals it missed by 0.7 eV on average."}, "notes": ["Whether the gap is direct is judged in the zone of the magnetic cell, which is twice as large as the crystal's primitive cell and folds its bands.", "Spin–orbit coupling, which is left out, may change this gap.", "An atomic sphere holds only a third to three quarters of a 4d or 5d ion's spin.", "The remaining notes are on the crystal's structure and ground state.", "The gap in r²SCAN+U may be too narrow, but a U on Mo or W can also open a gap in a crystal that is really a metal.", "The magnetic orders were compared without spin–orbit coupling, which is strong on W, and can change which is lowest.", "r²SCAN+U can choose the wrong magnetic order, or give one to a crystal that really has none.", "A U can give moments to a compound with one d electron that really has none, as it does the metal SrVO₃, and VO₂, whose ions really pair.", "With a U, an order of the d orbitals can distort a crystal far more than it really does."], "caution": "Some of these results are doubtful; see the notes after them.", "values": {"band_gap_eV": 1.07, "gap_type": "direct", "least_direct_gap_eV": 1.07, "band_gap_with_spin_orbit_eV": null, "sizes_of_the_largest_moments_within_atomic_spheres_μB": {"W": 0.36}}, "structure": {"cell": {"a": 6.184, "b": 6.353, "c": 7.195, "alpha": 89.95, "beta": 89.95, "gamma": 71.29}, "sites": [["In", "1a", 0, 0, 0], ["In", "1a", 0.0063, 0.9527, 0.5007], ["In", "1a", 0.4748, 0.4747, 0.4954], ["In", "1a", 0.4873, 0.9997, 0.7533], ["In", "1a", 0.5186, 0.9523, 0.2532], ["In", "1a", 0.533, 0.4777, 0.9956], ["W", "1a", 0.0085, 0.4732, 0.2528], ["W", "1a", 0.9991, 0.4798, 0.7546], ["O", "1a", 0.0575, 0.5689, 0.504], ["O", "1a", 0.0982, 0.1348, 0.7257], ["O", "1a", 0.1148, 0.1471, 0.2858], ["O", "1a", 0.3088, 0.4659, 0.2163], ["O", "1a", 0.3187, 0.4138, 0.7788], ["O", "1a", 0.3815, 0.822, 0.5091], ["O", "1a", 0.3844, 0.833, 0.9956], ["O", "1a", 0.6211, 0.1199, 0.4961], ["O", "1a", 0.6229, 0.1298, 0.0088], ["O", "1a", 0.6873, 0.5438, 0.2772], ["O", "1a", 0.6984, 0.4889, 0.7163], ["O", "1a", 0.8934, 0.8081, 0.7832], ["O", "1a", 0.9102, 0.8202, 0.2273], ["O", "1a", 0.9484, 0.3756, 0.0044]], "relaxed_in": "r²SCAN+U (U = 3 eV on W)", "starting_structure": "a calculated one from the Alexandria database"}, "ground_state": {"method": "r²SCAN+U", "program": "dft", "energy_above_hull_meV_per_atom": 81, "band_gap_eV": 1.05, "band_gap_with_spin_orbit_eV": 1.03, "magnetic_order": "antiferromagnetic"}, "notes_on_the_results": {"notes": ["HSE06 can hold up moments and open a false gap in a compound of a 4d or 5d metal that is really a metal, as many ruthenates and molybdates are.", "HSE06 with spin–orbit coupling isn't set up here for magnets. The change that the coupling makes in r²SCAN+U would leave a gap of 1.05 eV, but what it does to this partly filled shell there needn't hold in HSE06.", "The remaining notes are on the crystal's structure and ground state.", "The crystal's structure is within 0.1 Å of space group P2_1.", "The crystal's relaxation began in space group C222_1 with 22 atoms in the primitive cell, and didn't keep that symmetry."]}, "run_times": {"this_property": ["HSE06 single point with band energies, 2 runs (44 atoms, 18 k-points, bands at 7 k-points, spin-polarised): 2.3 to 2.5 min each on 32 vCPUs (AMD EPYC).", "PBEsol+U single point, 2 runs (44 atoms, 6 k-points, spin-polarised): 24 to 35 s each on 4 vCPUs (AMD EPYC).", "PBEsol+U search for the lowest filling of the orbitals (44 atoms, 6 k-points, spin-polarised, light settings): 4.4 min on 4 vCPUs (AMD EPYC).", "Together these used 2.9 vCPU-hours."]}}